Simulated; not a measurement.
{"property": "adsorption energy", "adsorbate": "HfF4", "adsorbate_name": "hafnium tetrafluoride", "adsorbate_formula": "F4Hf", "surface": "TiN(111), with a full layer of NH in the places of the next N", "series": ["Adsorption of compounds of Hf on TiN(111), with a full layer of NH in the places of the next N, changing the ligands", "Adsorption of the compounds MF4 on TiN(111), with a full layer of NH in the places of the next N, changing the central atom M", "Adsorption of HfF4 on TiN(111), changing how the surface is ended"], "definition": "The energy of the slab with one adsorbate, less those of the relaxed clean slab and the free adsorbate, so that a negative one means binding. It has no zero-point, thermal or spin–orbit term.", "method": "Plane-wave PAW DFT, with a dipole correction and Gaussian smearing of 0.2 eV, extrapolated to none. r²SCAN+rVV10 relaxed the slabs at a cutoff of 570 eV with a shifted 2×2 mesh, and their energies are single points with a shifted 3×3 mesh. rev-vdW-DF2 and vdW-DF2 each relaxed the lowest structure and its references again, with no search of its own (so a looser form may be lower in it) and with the slab scaled to its own lattice, at 510 eV (570 for vdW-DF2). The free adsorbate is in a box, at Γ with 0.01 eV of smearing. The DFT code's cutoffs are the middle of a smooth edge, and its single points have its search for lower electronic states. The slab's runs have no spin.", "slab": "The slab was cut from the bulk crystal, with 7 atomic layers, of which 4 are Ti. The lowest 3 are held at the bulk's places. A held layer of O covers its back. Its cell has 48 Ti, 48 N, 12 H and 12 O, and one adsorbate on one side, which is 1.08 per nm².", "search": "The learned potential PET-MAD with D3 and another learned potential proposed poses from 208 starts and 48 further moves. DFT took a few steps in 10 trials, and went on to relax 4. The search was for the whole molecule, and didn't look for its reactions, whose products may lie much lower. Starts were put in contact, so a barrier may lie between the gas and a structure here.", "known_errors": "This sort of face wasn't checked against measurements. On others r²SCAN+rVV10 mostly bound small adsorbates too strongly, with mean errors of 23% for atoms, radicals and CO on bare metals, 31% for other molecules there and 41% on bare conducting compounds. Against the RPA on its own structures, on Cu, Ru, Mo and TiN, r²SCAN+rVV10 bound molecules more strongly by 0.42 eV on average (44%, in 38 cases), and atoms and radicals by 0.45 eV (12%, in 17). rev-vdW-DF2 did so by 21% and 13%. In 70 random cases, two searches that were at least as thorough as this one differed by over 0.05 eV in five (by up to 1.2 eV, or about 50%), and in a sixth only one of them found a minimum with the molecule whole. So a lower structure is missed in a few per cent or more. In 25 cases, 1.3 to 2 times the area moved the energy by 0.02 eV on average (1%), and 0.19 at most. On ten metallic faces two more held layers moved CO's and O's energies by 0.06 eV on average (2%), and by 0.13 at most.", "notes": ["The full, ordered layer is an idealised ending."], "adsorption_energy_eV": {"r²SCAN+rVV10": -1.46, "rev-vdW-DF2": -1.07, "vdW-DF2": -0.58}, "agreement": "The 3 functionals agree on the sign. They span 0.88 eV, or 60% of r²SCAN+rVV10's value.", "log10_of_the_desorption_rate_per_s": {"about": "Only an estimate, which takes the binding energy for the barrier. Its prefactor of 1e16 per second is assumed, and could be off by two or three powers of ten. Each 0.1 eV of error in the energy is about another, and r²SCAN+rVV10 mostly binds too strongly, so the true rate is probably higher, and may lie outside the range. A reaction may come first.", "150 °C": {"r²SCAN+rVV10": -1, "range_over_the_functionals": [-1, 9]}, "300 °C": {"r²SCAN+rVV10": 3, "range_over_the_functionals": [3, 11]}}, "in_r²SCAN+rVV10": {"geometry": {"about": "A bond here is a distance within 0.4 Å of the sum of two covalent radii, or 0.3 Å with H.", "binding": "Its Hf is bonded to 2 H and 3 N of the surface. It accepts 4 hydrogen bonds.", "bonds_to_the_surface": {"adsorbate Hf (which had bonds to 4 F) to surface N (which had bonds to 1 H and 3 Ti)": {"ang": [2.35, 2.36, 2.63], "bond_index_ICOBI": [0.36, 0.35, 0.18]}, "adsorbate Hf (which had bonds to 4 F) to surface H (which had bonds to 1 N)": {"ang": [2.35, 2.36], "bond_index_ICOBI": [0.02, 0.02]}}, "hydrogen_bonds_ang": [{"surface N–H···F": 1.85}, {"surface N–H···F": 1.86}, {"surface N–H···F": 2.09}, {"surface N–H···F": 2.1}], "height_of_its_lowest_Hf_over_the_outermost_N_ang": 1.78, "its_most_changed_bonds_free_and_adsorbed_ang": {"Hf–F": [[1.886, 1.984], [1.886, 1.983], [1.886, 1.975], [1.886, 1.974]]}, "largest_move_in_the_slab_but_for_H_ang": {"N": 0.06}, "shortest_distance_to_its_periodic_images_ang": 6.82}, "parts_of_the_energy_eV": {"straining_the_slab": 0.77, "straining_the_adsorbate": 2.88, "joining_the_two_in_those_shapes": -5.11}, "rVV10's_term_within_the_whole_eV": -0.44, "bader_charges_e": {"net_on_the_adsorbate's_atoms": -0.25, "at_its_closest_bonds_before_and_after": {"surface N (which had bonds to 1 H and 3 Ti)": [-1.45, -1.59], "adsorbate Hf (which had bonds to 4 F)": [2.78, 2.76], "surface H (which had bonds to 1 N)": [0.35, 0.44]}}, "dipole_of_the_free_adsorbate_debye": 0.01, "work_function_clean_and_covered_eV": [2.49, 5.44], "vibrations": {"about": "Harmonic and unscaled. The slab is fixed but for atoms bonded to the adsorbate (unless 6.5 or more times as heavy as their partner), so some modes are partly the slab's. The zero-point change is with all of it fixed. The adsorbed list has only modes with over 12% of their kinetic energy on the adsorbate, so it may lack the Hf–N and Hf–H stretching against the surface, in which mostly the slab's lighter atom moves. Modes against the surface are rough, and those under 100 cm⁻¹ aren't listed.", "free_per_cm": [682, 663, 661, 661, 173, 173, 164, 163, 163], "adsorbed_per_cm": [622, 567, 542, 519, 510, 502, 498, 475, 284, 257, 226, 222, 149, 140, 113, 106], "change_of_zero_point_energy_on_adsorption_eV": 0.02}, "other_relaxed_structures": [{"binding": "Its Hf is bonded to 1 H and 3 N of the surface. It accepts 4 hydrogen bonds.", "closest_bonds": ["adsorbate Hf (which had bonds to 4 F) to surface N (which had bonds to 1 H and 3 Ti), 2.33 Å", "adsorbate Hf (which had bonds to 4 F) to surface N (which had bonds to 1 H and 3 Ti), 2.42 Å"], "energy_from_the_same_zero_eV": -1.46}], "structure": {"about": "In Å, from the slab's nearest atom, with z along the outward normal.", "cell_ang": [[10.347, 0.0, 0.0], [-5.174, 8.961, 0.0], [0.0, 0.0, 31.0]], "adsorbate": ["Hf -1.22 1.78 0.93", "F 0.59 2.30 1.53", "F -0.74 0.02 1.70", "F -2.98 1.26 1.68", "F -1.74 3.59 1.52"], "nearest_atoms_of_the_slab": ["H 0.00 0.00 0.00", "H -3.39 1.95 0.00", "H -2.71 4.83 0.14", "H 2.15 2.03 0.14", "H -0.05 3.82 0.08", "N -0.27 0.55 -0.83", "N -2.78 2.00 -0.83", "N -0.26 3.47 -0.85", "H -2.81 -0.93 0.16", "H -5.38 0.53 0.15", "H -0.24 -2.43 0.15", "N -2.83 4.99 -0.86", "N 2.34 2.00 -0.86", "Ti -1.98 0.49 -1.97", "N -2.83 -0.98 -0.86", "Ti 0.63 2.01 -1.95", "Ti -1.97 3.51 -1.95", "H 2.32 4.98 0.15", "H -0.24 6.46 0.15", "H 2.31 -1.01 0.15", "N -5.40 0.52 -0.86", "N -0.24 -2.46 -0.86", "H -5.42 3.45 0.15"]}}, "as_the_other_functionals_relaxed_it": {"rev-vdW-DF2": {"lattice_longer_by_percent": 0.1, "binding": "Its Hf is bonded to 3 N of the surface, in a hollow with no atom of the next layer beneath it. It accepts 4 hydrogen bonds.", "bond_from_its_Hf_to_N_ang": 2.36}, "vdW-DF2": {"lattice_longer_by_percent": 2.5, "binding": "Its Hf is bonded to 2 N of the surface. It accepts 2 hydrogen bonds.", "bond_from_its_Hf_to_N_ang": 2.41}}, "orbital_levels_from_the_vacuum_eV": {"about": "An empty level within 1.2 eV of the vacuum is left out.", "r²SCAN+rVV10": {"free_adsorbate": {"highest_filled": -10.6, "lowest_empty": -1.22}}}, "runs_below": "They are those on the slab with its adsorbate, and any that ran out of memory. The references' had like inputs, and are left out with their warnings. The first steps were stopped after six on purpose, which the DFT code can call a failure.", "run_times": ["relaxations with a learned potential, and not DFT (125 atoms): 27 s on one shared H100.", "search for poses with the learned potential PET-MAD-S 1.6.0 and D3 (125 atoms): 1,404 s on 16 vCPUs (AMD EPYC).", "r²SCAN+rVV10 first steps from several poses in the DFT code, 3 runs (125 atoms): 357 to 1,498 s each on 8 vCPUs (AMD EPYC, Intel Xeon).", "r²SCAN+rVV10 relaxation, 2 runs (125 atoms): 266 to 564 s each on 8 vCPUs (AMD EPYC, Intel Xeon).", "r²SCAN+rVV10 forces at displaced structures, for vibrations, in the DFT code (125 atoms): 4,138 s on 8 vCPUs (AMD EPYC).", "run in the DFT code that needed more memory, 2 runs: 398 to 670 s each on 8 vCPUs (AMD EPYC).", "r²SCAN+rVV10 single point (125 atoms): 555 s on 16 vCPUs (AMD EPYC).", "r²SCAN+rVV10 single point (125 atoms): 1,382 s on 8 vCPUs (Intel Xeon).", "rev-vdW-DF2 relaxation (125 atoms): 185 s on 8 vCPUs (Intel Xeon).", "rev-vdW-DF2 single point (125 atoms): 148 s on 8 vCPUs (Intel Xeon).", "vdW-DF2 relaxation (125 atoms): 179 s on 8 vCPUs (AMD EPYC).", "vdW-DF2 single point (125 atoms): 98 s on 16 vCPUs (AMD EPYC)."]}